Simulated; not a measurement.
{"formula": "BaLa2F8", "space_group": "C2/m", "property": "elastic stiffness", "method": {"name": "r²SCAN, from the stresses under small strains with the atoms relaxed, at 0 K", "program": "dft", "known_error": "In our tests of r²SCAN on semiconductors and insulators without moments, the bulk modulus was typically 6% from the measured one (167 crystals), and the shear modulus 4%, mostly too high (57)."}, "notes": ["The remaining notes are on the crystal's structure and ground state.", "The gap of a halide in r²SCAN is typically 25 to 35% too narrow, by our tests."], "caution": "Some of these results are doubtful; see the notes after them.", "structure": {"cell": {"a": 11.562, "b": 7.504, "c": 4.27, "beta": 104.25}, "sites": [["Ba", "2a", 0, 0, 0], ["La", "4i", 0.329, 0, 0.6072], ["F", "4i", 0.225, 0, 0.0341], ["F", "4i", 0.4462, 0, 0.2034], ["F", "8j", 0.1344, 0.1915, 0.4671]], "relaxed_in": "r²SCAN", "starting_structure": "a calculated one from the Alexandria database"}, "values": {"bulk_modulus_GPa": null, "shear_modulus_GPa": null, "young_modulus_GPa": null, "poisson_ratio": null, "elastically_stable": null, "elastic_constants_GPa": null, "density_g_per_cm3": 5.25}, "ground_state": {"method": "r²SCAN", "program": "dft", "energy_above_hull_meV_per_atom": 95, "magnetic_order": "none"}, "notes_on_the_results": {"notes": ["A strain of about 1% moves atoms by up to 0.61 Å, and that cell ends about 14 meV per atom below the relaxed crystal. So the crystal is unstable, or only a small barrier keeps it from a lower structure, and there are no reliable elastic constants. Atoms of the site F2, counting that element's sites in the structure's order, move furthest, one of them roughly along b, under the strain ε₂ = −1%, ε₄ = +1.5% (x along a and y in the plane of a and b).", "A linear fit to the stresses all the same gives, in GPa, C₁₁ = 161, C₁₂ = 13.3, C₁₃ = 69.5, C₂₂ = 100, C₂₃ = 21.9, C₃₃ = 132, C₄₄ = −139, C₅₅ = 34.4, C₆₆ = −4.2, C₁₅ = 16.1, C₂₅ = 18.0, C₃₅ = 0.0, C₄₆ = 100 (atoms relaxed under strains of about 1%, x along a and y in the plane of a and b). By those the crystal would be mechanically unstable, but such a fit can't show that it is. These numbers may be far off, and don't count as results.", "That fit includes the lower structure's stress, so its numbers aren't this crystal's.", "The remaining notes are on the crystal's structure and ground state.", "Another structure of this formula, one built by analogy with a form of BaY₂F₈, in space group C2/m too but with its atoms arranged differently, lies 56 meV per atom below the crystal."]}, "run_times": {"this_property": ["r²SCAN relaxation in a fixed cell for the elastic constants, 8 runs (11 atoms, 112 k-points): from 9 s (4 steps) to 32 s (7 steps) on 16 vCPUs (Intel Xeon), summing to 2.4 min."]}}